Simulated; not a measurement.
{"material": "amorphous SiO₂/largely crystalline HfO₂ with an oxide layer of 50% Dy and 50% La", "family": "dipole layers between amorphous silica and largely crystalline hafnia", "design": {"dopant": "La", "codopant": "Dy", "share": 50}, "added_cations_1e14_per_cm2": {"Dy": 3.63, "La": 3.63}, "method": "Learned potentials made this structure. NEP89 quenched the two films, and PET-MAD relaxed them, and then, with every mass set to 25 u, melted the middle of the stack at 5000 K, held it at 3200 K for 4.5 ps, cooled it to 1400 K in 9 ps and then to 100 K, and relaxed it. r²SCAN in our DFT code at 500 eV (PAW, Γ point, dipole correction) then relaxed it for up to 12 steps, towards 0.12 eV/Å. Atoms tagged 0 stayed where the potentials put them, and those tagged 2 moved as one body. The undoped stacks' and crystalline oxides' values were calculated beforehand in our DFT code, with the same PAW files. A threshold shift is the vacuum step of a blank, which is the same stack with a layer of HfO₂, less this stack's. The learned potential is poor for open 4f shells, so it melted Y in place of Dy, and only the DFT relaxation tells the two apart. There Dy is trivalent, with its 4f electrons held in the core, so their levels are left out of the gap.", "check_against_measurements": "This method missed its check: for six elements, differences between mean shifts were 0.32 V off, where 0.25 was allowed and predicting no change gives 0.44. That supports a large change's direction, and not its size. The other quantities are unchecked. Measured with Dy alone, in other stacks: about −0.25 V from a 1 nm cap, of which an unknown share reached the interface (Van Elshocht et al., Journal of Vacuum Science and Technology B 27, 209, 2009).", "limits": "There is no silicon channel, gate metal or fixed charge, and the layer was put at the interface by hand. The potentials have no explicit long-range electrostatics. PET-MAD's energies favour large dipoles more than r²SCAN's do, so it probably exaggerates differences between layers. The slab's free faces can set its gap. The melt's height is fixed by an assumed volume for each oxide, which the added thickness mostly repeats.", "note": "This is one small glass. Its step scatters from glass to glass by 0.6 to 1.2 V, depending on the layer, so only the mean of many is a prediction. A state's shares are as our DFT code divides it among the atoms, and another division would give other shares.", "caution": "Some of these results are doubtful; see the notes after them.", "zero_of_the_shifts": "The blank only adds HfO₂ to HfO₂, which should shift nothing, yet its vacuum step lies 0.26 ± 0.05 V from that of the stack with no layer, for an unknown cause. So the zero of these shifts is unsure by about that much, and those from the blank were mostly more negative than the measured ones.", "threshold_shift_of_all_cells_V": {"mean": -0.479, "standard_error": 0.073, "cells": 128, "mean_from_the_stack_with_no_layer": -0.215}, "r2SCAN": {"vacuum_step_hafnia_less_silica_eV": -0.752, "slab_gap_eV": 4.285, "highest_filled_state_shares": {"O": 0.95, "Si": 0.0, "Hf": 0.03, "La": 0.01, "Dy": 0.0}, "lowest_empty_state_shares": {"O": 0.48, "Si": 0.0, "Hf": 0.48, "La": 0.02, "Dy": 0.02}, "threshold_shift_V": -0.264, "largest_force_left_eV_per_angstrom": 0.048, "dopants": {"Dy": {"effective_coordination_number": 5.38, "oxygen_bond_angstrom": 2.239, "share_of_its_oxygens_on_Si": 0.33, "share_of_its_oxygens_on_Hf": 0.62}, "La": {"effective_coordination_number": 5.36, "oxygen_bond_angstrom": 2.428, "share_of_its_oxygens_on_Si": 0.4, "share_of_its_oxygens_on_Hf": 0.55}}, "Si_O_Si_bridges": 42, "oxygens_on_one_Si": 12, "O_O_bonds": 0}, "structure_from_the_learned_potentials": {"cell_angstrom": [10.5, 10.5, 29.0], "elements": "O Si O O O Si Si Si Si O O Si O O O O Si O O O O O O Si O Si O O O O O Si O O O O Si O O Si O O Si O Si Si O O O Si Si Si Si O Si Si O Si O O O Si Si O O O O O O O O O O Hf O O O Hf Hf Hf O O O Hf O O O O Hf Hf Hf Hf O Hf Hf O O O O O Hf Hf O O O Hf Hf Hf O O O O O O O Hf O O O O O O O Hf O O Hf Hf Hf O O Hf O O O O Hf O O O O O O Hf O O O O La Dy O Dy O Dy La O O Dy O O La La O O", "tags": "10011101111111000001100011010111011110101011100001010001110100000111000122221112212121111111212211222121222122221112111221121212211122112211221211111111111111111111", "positions_angstrom": [[2.015, 5.149, 15.915], [4.524, 10.298, 5.69], [1.972, 4.996, 6.236], [5.442, 8.818, 9.153], [4.603, 10.428, 12.525], [4.526, 3.6, 12.209], [3.104, 3.962, 6.806], [0.235, 5.368, 10.996], [6.388, 7.718, 9.81], [1.068, 8.335, 10.117], [0.018, 2.396, 13.135], [2.15, 7.458, 10.993], [6.595, 0.967, 14.156], [7.017, 0.33, 11.599], [4.598, 0.019, 7.328], [3.506, 0.895, 5.027], [0.924, 6.164, 6.701], [7.426, 4.479, 6.083], [9.435, 8.549, 8.4], [3.207, 6.857, 17.728], [7.001, 6.621, 8.766], [1.912, 10.171, 6.632], [0.801, 6.593, 8.27], [9.848, 1.529, 6.034], [1.177, 6.441, 11.909], [9.592, 3.698, 13.338], [3.828, 8.836, 5.466], [9.238, 9.5, 12.156], [4.62, 3.964, 6.139], [2.031, 0.345, 12.083], [1.305, 4.485, 10.165], [10.439, 7.573, 9.21], [3.237, 8.404, 7.984], [3.561, 10.4, 9.91], [6.777, 6.74, 17.408], [5.462, 4.856, 12.704], [3.317, 5.535, 16.743], [7.57, 10.186, 7.283], [0.044, 4.627, 14.284], [2.565, 8.672, 6.51], [3.099, 8.492, 11.786], [9.697, 3.078, 6.441], [5.963, 0.913, 12.682], [7.632, 8.474, 10.483], [6.52, 5.764, 11.869], [2.15, 1.126, 5.91], [9.974, 0.565, 7.347], [9.91, 5.659, 6.317], [6.497, 2.114, 6.67], [2.901, 4.83, 9.813], [7.138, 0.727, 6.1], [8.173, 9.899, 11.017], [8.919, 4.444, 6.789], [8.658, 4.427, 8.408], [4.135, 9.626, 8.613], [7.265, 5.03, 9.073], [5.694, 6.904, 11.033], [3.32, 10.144, 11.515], [6.092, 4.233, 8.285], [3.036, 6.425, 10.129], [2.488, 2.455, 6.806], [8.942, 10.105, 8.166], [6.124, 3.7, 6.742], [1.508, 7.546, 6.027], [8.492, 1.073, 5.255], [7.206, 4.84, 10.681], [8.775, 0.159, 9.686], [9.768, 6.461, 10.221], [3.309, 4.565, 8.271], [6.03, 0.002, 5.154], [0.724, 1.404, 5.177], [3.889, 3.981, 10.75], [3.557, 2.909, 22.155], [5.307, 4.025, 22.436], [0.06, 5.436, 21.955], [5.3, 5.396, 23.905], [8.972, 6.684, 15.565], [8.783, 3.008, 18.638], [6.944, 5.673, 19.785], [7.06, 1.442, 23.546], [7.058, 0.186, 21.964], [0.038, 4.331, 18.446], [1.806, 0.146, 23.918], [7.674, 1.999, 15.648], [7.055, 8.159, 22.147], [5.224, 6.797, 19.563], [1.736, 9.758, 20.184], [9.483, 0.615, 15.6], [1.75, 8.385, 18.427], [3.806, 0.144, 19.885], [10.474, 5.811, 19.826], [1.794, 3.082, 18.52], [3.546, 5.436, 21.955], [0.677, 0.63, 16.61], [8.811, 4.024, 22.439], [8.804, 5.399, 23.906], [0.251, 1.701, 18.59], [7.122, 4.209, 18.472], [8.813, 0.147, 23.916], [5.308, 0.147, 23.919], [5.305, 9.277, 22.446], [3.558, 5.687, 19.86], [3.554, 0.185, 21.962], [5.411, 9.506, 20.434], [0.06, 2.909, 22.157], [3.551, 6.687, 23.54], [1.808, 4.027, 22.443], [10.274, 0.195, 19.915], [0.059, 0.187, 21.958], [0.054, 8.161, 22.15], [5.311, 2.589, 23.966], [1.8, 7.84, 23.97], [6.082, 3.124, 16.043], [6.728, 9.377, 18.134], [3.147, 1.69, 18.736], [3.559, 1.44, 23.546], [5.177, 4.326, 20.273], [5.46, 1.397, 19.714], [7.418, 1.572, 17.773], [1.81, 2.589, 23.973], [5.305, 7.837, 23.968], [9.684, 4.618, 11.949], [0.782, 8.668, 13.997], [7.052, 6.69, 23.535], [0.291, 6.921, 17.956], [7.05, 5.435, 21.951], [5.233, 8.061, 17.673], [8.806, 9.277, 22.442], [0.06, 1.438, 23.546], [8.863, 4.288, 20.345], [1.438, 2.623, 16.595], [7.034, 0.155, 19.696], [7.062, 2.91, 22.152], [8.801, 7.839, 23.967], [1.718, 0.805, 14.841], [1.828, 6.867, 20.008], [1.803, 9.277, 22.443], [3.553, 8.16, 22.156], [3.675, 9.202, 18.544], [1.915, 4.211, 20.27], [1.804, 5.397, 23.917], [8.809, 2.59, 23.973], [8.752, 9.443, 20.29], [0.053, 6.691, 23.54], [4.786, 8.576, 15.866], [3.405, 3.38, 13.29], [8.94, 3.401, 16.575], [3.472, 4.41, 18.032], [8.672, 8.102, 17.536], [5.389, 2.917, 18.181], [8.683, 6.732, 19.569], [1.758, 3.065, 14.462], [1.849, 9.42, 16.648], [10.36, 5.19, 16.392], [3.029, 9.245, 14.669], [8.659, 1.479, 20.017], [4.617, 5.634, 15.876], [0.213, 0.191, 13.265], [5.498, 2.328, 12.04], [8.149, 3.419, 13.987], [9.67, 7.274, 13.384], [6.746, 5.314, 15.296], [10.477, 9.659, 18.187], [7.463, 6.362, 13.016]]}, "structure_after_r2SCAN": {"cell_angstrom": [10.5, 10.5, 29.0], "elements": "O Si O O O Si Si Si Si O O Si O O O O Si O O O O O O Si O Si O O O O O Si O O O O Si O O Si O O Si O Si Si O O O Si Si Si Si O Si Si O Si O O O Si Si O O O O O O O O O O Hf O O O Hf Hf Hf O O O Hf O O O O Hf Hf Hf Hf O Hf Hf O O O O O Hf Hf O O O Hf Hf Hf O O O O O O O Hf O O O O O O O Hf O O Hf Hf Hf O O Hf O O O O Hf O O O O O O Hf O O O O La Dy O Dy O Dy La O O Dy O O La La O O", "tags": "10011101111111000001100011010111011110101011100001010001110100000111000122221112212121111111212211222121222122221112111221121212211122112211221211111111111111111111", "positions_angstrom": [[1.89, 5.48, 15.684], [4.524, 10.298, 5.69], [1.972, 4.996, 6.236], [5.443, 8.83, 9.158], [4.508, 10.464, 12.495], [4.478, 3.62, 12.209], [3.104, 3.962, 6.806], [0.174, 5.358, 10.923], [6.396, 7.729, 9.815], [1.035, 8.335, 10.118], [-0.018, 2.563, 13.137], [2.103, 7.447, 10.996], [6.515, 0.962, 14.081], [6.881, 0.334, 11.491], [4.598, 0.019, 7.328], [3.506, 0.895, 5.027], [0.924, 6.164, 6.701], [7.426, 4.479, 6.083], [9.435, 8.549, 8.4], [3.016, 7.066, 17.617], [7.003, 6.626, 8.772], [1.912, 10.171, 6.632], [0.801, 6.593, 8.27], [9.848, 1.529, 6.034], [1.107, 6.417, 11.874], [9.469, 3.812, 13.215], [3.828, 8.836, 5.466], [9.152, 9.659, 12.171], [4.62, 3.964, 6.139], [1.952, 0.382, 12.006], [1.269, 4.5, 10.092], [10.426, 7.572, 9.197], [3.237, 8.404, 7.984], [3.521, 10.403, 9.882], [6.592, 6.923, 17.57], [5.401, 4.888, 12.684], [3.156, 5.765, 16.616], [7.57, 10.186, 7.283], [-0.194, 4.899, 14.108], [2.565, 8.672, 6.51], [3.03, 8.509, 11.78], [9.697, 3.078, 6.441], [5.876, 0.929, 12.611], [7.647, 8.492, 10.481], [6.49, 5.756, 11.853], [2.15, 1.126, 5.91], [9.974, 0.565, 7.347], [9.91, 5.659, 6.317], [6.497, 2.114, 6.67], [2.869, 4.84, 9.802], [7.138, 0.727, 6.1], [8.111, 9.952, 10.988], [8.919, 4.444, 6.789], [8.658, 4.427, 8.408], [4.135, 9.626, 8.613], [7.26, 5.033, 9.071], [5.696, 6.93, 11.038], [3.239, 10.155, 11.477], [6.092, 4.233, 8.285], [3.015, 6.432, 10.137], [2.488, 2.455, 6.806], [8.942, 10.105, 8.166], [6.124, 3.7, 6.742], [1.508, 7.546, 6.027], [8.492, 1.073, 5.255], [7.147, 4.821, 10.666], [8.753, 0.188, 9.667], [9.717, 6.47, 10.171], [3.309, 4.565, 8.271], [6.03, 0.002, 5.154], [0.724, 1.404, 5.177], [3.815, 3.982, 10.76], [3.317, 3.198, 21.978], [5.068, 4.314, 22.26], [-0.179, 5.725, 21.778], [5.061, 5.685, 23.729], [8.783, 6.919, 15.532], [8.564, 3.264, 18.474], [6.71, 5.938, 19.546], [6.82, 1.732, 23.369], [6.818, 0.475, 21.787], [-0.196, 4.57, 18.296], [1.566, 0.435, 23.741], [7.557, 2.122, 15.497], [6.815, 8.449, 21.97], [4.953, 7.088, 19.533], [1.506, 10.026, 20.035], [9.397, 0.833, 15.464], [1.54, 8.628, 18.312], [3.571, 0.414, 19.717], [10.262, 6.056, 19.681], [1.549, 3.328, 18.398], [3.306, 5.725, 21.778], [0.557, 0.881, 16.505], [8.571, 4.313, 22.263], [8.564, 5.688, 23.73], [0.006, 1.951, 18.43], [6.878, 4.409, 18.269], [8.573, 0.436, 23.739], [5.068, 0.436, 23.743], [5.065, 9.566, 22.27], [3.328, 5.94, 19.706], [3.314, 0.474, 21.786], [5.196, 9.808, 20.246], [-0.18, 3.198, 21.98], [3.311, 6.976, 23.363], [1.568, 4.316, 22.266], [10.038, 0.462, 19.752], [-0.181, 0.476, 21.782], [-0.186, 8.45, 21.973], [5.071, 2.878, 23.789], [1.56, 8.129, 23.793], [5.933, 3.215, 15.839], [6.539, 9.644, 17.968], [2.836, 1.862, 18.496], [3.319, 1.729, 23.369], [4.943, 4.587, 20.061], [5.205, 1.668, 19.441], [7.299, 1.757, 17.611], [1.57, 2.878, 23.796], [5.066, 8.126, 23.791], [9.598, 4.516, 11.732], [0.71, 8.845, 13.932], [6.813, 6.979, 23.359], [0.105, 7.147, 17.818], [6.81, 5.724, 21.774], [5.052, 8.312, 17.678], [8.566, 9.566, 22.266], [-0.18, 1.727, 23.37], [8.612, 4.549, 20.156], [1.142, 2.977, 16.464], [6.814, 0.464, 19.511], [6.822, 3.199, 21.976], [8.561, 8.128, 23.79], [1.66, 1.074, 14.793], [1.607, 7.132, 19.885], [1.564, 9.566, 22.266], [3.313, 8.449, 21.979], [3.457, 9.429, 18.427], [1.658, 4.467, 20.118], [1.564, 5.686, 23.74], [8.569, 2.879, 23.796], [8.514, 9.724, 20.09], [-0.186, 6.98, 23.363], [4.645, 8.673, 15.825], [3.4, 3.376, 13.321], [8.677, 3.718, 16.385], [3.188, 4.614, 17.876], [8.497, 8.35, 17.489], [5.136, 3.186, 17.932], [8.5, 6.997, 19.489], [1.657, 3.362, 14.398], [1.699, 9.655, 16.541], [10.222, 5.417, 16.259], [2.945, 9.457, 14.62], [8.44, 1.768, 19.89], [4.554, 5.711, 15.904], [0.164, 0.377, 13.209], [5.445, 2.355, 11.992], [8.035, 3.426, 13.817], [9.595, 7.441, 13.348], [6.7, 5.402, 15.288], [10.297, 9.902, 18.037], [7.472, 6.324, 12.982]]}, "notes_on_the_results": {"known_limit": "Where our DFT code holds a lanthanide's 4f shell in the core, it uses pslibrary's PAW files with an added f projector. That projector was set by agreement with VASP, so a repeat in VASP isn't wholly independent. "}, "run_times": ["melt and quench of 2 cells with the learned potential PET-MAD, 64 runs (164 atoms): 2,774 to 5,912 s each on 4 vCPUs (AMD EPYC, Intel Xeon).", "r²SCAN relaxation in our DFT code, 128 runs (164 atoms): 111 to 2,070 s each on 16 vCPUs (AMD EPYC, Intel Xeon).", "HSE06 single point in our DFT code, 4 runs (164 atoms): 469 to 1,177 s each on 16 vCPUs (AMD EPYC, Intel Xeon)."]}